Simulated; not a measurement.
{"formula": "Li2AgOsCl8", "space_group": "P-1", "property": "relaxed structure and formation energy", "method": {"name": "r²SCAN+rVV10", "program": "dft"}, "notes": ["The values with spin–orbit coupling rest on a further run, with no atom moved and the spins started along c. All the others leave it out.", "The hull is built from a list of measured and predicted phases of these elements, in the same method. Most of those were relaxed by a learned potential and then loosely by DFT, which in a few left the potential's cell as it was.", "In our tests the cohesive energies of 22 transition metals missed by 0.4 eV per atom on average, and a compound carries its elements' errors in proportion.", "A label such as Cl1 counts that element's sites, in the structure's order.", "The formation energy is relative to bcc Li, fcc Ag, hcp Os and Cl₂ molecules.", "Our list of phases has no other structure of this formula, so none was compared.", "Its gap is called direct or indirect in the zone of the magnetic cell, which is twice as large as the crystal's primitive cell and folds its bands.", "Without a U, the gap in r²SCAN+rVV10 of a compound with moments on an open d shell can be several times too narrow.", "The magnetic orders were compared without spin–orbit coupling, which is strong on Os, and can change which is lowest.", "r²SCAN+rVV10 can choose the wrong magnetic order, or give one to a crystal that really has none."], "values": {"formation_energy_eV_per_atom": -1.136, "energy_above_hull_meV_per_atom": 42, "cohesive_energy_eV_per_atom": 3.26, "band_gap_eV": 0.29, "gap_is_direct": false, "least_direct_gap_eV": 0.31, "density_g_per_cm3": 3.67, "volume_Å3_per_atom": 22.43, "magnetic_order": "antiferromagnetic", "kind_of_order_is_decided_in_this_method": true, "net_moment_μB_per_formula_unit": 0.0, "formation_energy_with_spin_orbit_eV_per_atom": -1.139, "band_gap_with_spin_orbit_eV": 0.21, "dimensions_of_bonding": 3, "is_polar": false, "nearest_neighbours_Å": {"Os–Cl": 2.3, "Li–Cl": 2.33, "Ag–Cl": 2.45}, "neighbours": {"Li": "4 Cl at 2.33 to 2.43 Å [LiCl₄, with angles of 97 to 131°]", "Ag": "6 Cl (2 at 2.45, 2 at 2.73 and 2 at 2.97 Å) [AgCl₆ octahedron, uneven bonds, angles 69 to 111°]", "Os": "6 Cl (4 at 2.30 and 2 at 2.35 Å) [OsCl₆ octahedron]", "Cl1": "1 Os at 2.35 Å, 1 Li at 2.43 Å and 1 Ag at 2.97 Å", "Cl2": "1 Os at 2.30 Å and 1 Ag at 2.73 Å (Os–Cl–Ag 104°)", "Cl3": "1 Os at 2.30 Å and 1 Li at 2.42 Å", "Cl4": "2 Li at 2.33 and 2.36 Å and 1 Ag at 2.45 Å"}, "shortest_distances_of_other_pairs_Å": {"Li–Li": 3.11, "Li–Os": 3.86, "Li–Ag": 3.93, "Ag–Os": 3.98}, "lowest_mixture_of_other_formulas": [{"formula": "AgOsCl6", "space_group": "P4_2/m", "share_of_atoms": 0.667, "formation_energy_eV_per_atom": -0.704, "structure_is_by_analogy": true}, {"formula": "LiCl", "space_group": "Fm-3m", "share_of_atoms": 0.333, "formation_energy_eV_per_atom": -2.126, "structure_is_from": "the Materials Project"}], "energy_above_that_mixture_meV_per_atom": 42}, "structure": {"cell": {"a": 6.087, "b": 6.198, "c": 7.961, "alpha": 68.82, "beta": 87.77, "gamma": 74.4}, "sites": [["Li", "2i", 0.451, 0.3219, 0.1838], ["Ag", "1a", 0, 0, 0], ["Os", "1b", 0, 0, 0.5], ["Cl", "2i", 0.0664, 0.2743, 0.2232], ["Cl", "2i", 0.1118, 0.2068, 0.6542], ["Cl", "2i", 0.3695, 0.7651, 0.5241], ["Cl", "2i", 0.3934, 0.7419, 0.0721]], "relaxed_in": "r²SCAN+rVV10", "before_relaxation": {"source": "a calculated one from the Alexandria database", "space_group": "P-1", "cell": {"a": 6.314, "b": 6.531, "c": 8.243, "alpha": 69.25, "beta": 86.04, "gamma": 73.98}, "sites": [["Li", "2i", 0.4537, 0.3381, 0.1888], ["Ag", "1a", 0, 0, 0], ["Os", "1b", 0, 0, 0.5], ["Cl", "2i", 0.0931, 0.2464, 0.2358], ["Cl", "2i", 0.1023, 0.196, 0.6517], ["Cl", "2i", 0.3564, 0.7608, 0.5342], ["Cl", "2i", 0.3747, 0.7414, 0.0544]]}}, "notes_on_the_results": {"notes": ["DFT reaches this structure both by itself and after a learned potential has taken the relaxation's first steps. No distortion of lower symmetry was looked for, except any that an order of spins or orbitals brings, so the crystal may be unstable against one.", "Through its 4 Cl, Li shares an edge with 1 Li, and corners with 3 Ag and 2 Os. Through its 6 Cl, Ag shares edges with 2 Os, and corners with 6 Li. Through its 6 Cl, Os shares edges with 2 Ag, and corners with 4 Li.", "Spin–orbit coupling changes the gap by at most a third, and on average narrows the direct gaps by under a third of the least one, so the bands are taken not to be inverted by it."], "on_the_method": {"known_error": "On compounds with a large volume per atom in our tests, it missed measured formation enthalpies by 0.06 eV per atom and volumes by 1.7% on average. Its competing phases and elements may have used any of our builds. Put on one zero, their energies agreed within 0.13 meV per atom in nine of ten, but about one magnetic run in fifty ended in another state."}}, "run_times": {"relaxation_and_ground_state": ["The learned potential PET-MAD, first guess at the structure, which DFT may not use (12 atoms): 12 s on 4 vCPUs (AMD EPYC).", "r²SCAN+rVV10 single point, 24 runs: from 7 s (12 atoms, 40 k-points, spin-polarised) to 2.0 min (24 atoms, 168 k-points, spin-polarised) on 16 vCPUs, summing to 9.5 min.", "r²SCAN+rVV10 relaxation, 3 runs (spin-polarised): from 34 s (12 atoms, 36 k-points, 6 steps) to 41 s (12 atoms, 144 k-points, 7 steps) on 16 vCPUs (Intel Xeon), summing to 1.9 min.", "r²SCAN+rVV10 single point with band energies, 3 runs (24 atoms, spin-polarised): from 28 s (24 k-points, bands at 12 k-points) to 92 s (168 k-points, bands at 58 k-points) on 16 vCPUs, summing to 3.1 min.", "r²SCAN+rVV10+SOC single point with band energies, 2 runs (24 atoms, 24 k-points): 56 s (bands at 12 k-points) and 59 s (with a search for the band edges over many further k-points) on 16 vCPUs (Intel Xeon).", "Together these used 4.4 vCPU-hours."]}}